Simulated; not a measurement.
{"formula": "LiCeZr2N4", "space_group": "Cmcm", "property": "orbital make-up of the electronic states", "method": {"name": "r²SCAN, with Löwdin's projections of the states", "program": "our DFT code", "known_error": "In our tests on 61 crystals, our DFT code and VASP agreed within 0.05 eV on a centre and 1 point on a share nine times in ten, but another choice of orbitals often changes a share by 10 to 60% of itself, and typically moves a centre by 0.1 eV, or by 0.3 for an early metal's d and 0.7 for a metal's p."}, "notes": ["Our DFT code projects the states on free atoms' orbitals, made orthogonal by Löwdin's method, and our own script averages over energy, so counts and shares are approximate.", "A shell's centre is the mean energy of the middle 80% of its filled states, over all its element's atoms, and its marks are the means around their 10% and 90% points. Its count includes its share of the bonds, so a formally empty shell has one too.", "What a shell has below the lowest energy that is counted, as in the 2s bands of N, O and F, is left out, so its count can be short.", "Energies are from the Fermi level, and states are counted down to −12 eV. A shell may have gaps between its marks, so its centre is a mean and needn't be a level. Weight in a distant band can pull a mark far out, and the centre too.", "Densities of states are of both spins, and are converged to about 5%, except beside narrow peaks and in dips. Those at the Fermi level are averaged over about 0.1 eV, so beside a steep edge they take in its tail.", "Most metals' empty p shells aren't projected on, so their neighbours' counts and shares take in part of that weight.", "The d shell of Ce is wide enough to take in part of the neighbours' states, so its weight in the filled states and at the Fermi level can be too high.", "These states are calculated without spin–orbit coupling, which would split Ce 4f.", "The remaining notes are on the crystal's structure and ground state.", "r²SCAN leaves the 4f electron of trivalent Ce at the Fermi level, which can make an insulator a metal. A partly filled 4f shell has several states in r²SCAN, and a calculation can end in one that is up to 0.1 eV per atom above the lowest.", "r²SCAN can give a metal moments that are too large, or that the real one lacks, and can choose the wrong order."], "values": {"filled_shells": {"Ce 5d": {"electrons_per_atom": 1.5, "centre_eV": -3.77, "lower_mark_eV": -5.1, "upper_mark_eV": -2.3}, "Ce 4f": {"electrons_per_atom": 1.1, "centre_eV": -0.88, "lower_mark_eV": -3.3, "upper_mark_eV": 0.0}, "Zr 4d": {"electrons_per_atom": 2.1, "centre_eV": -4.06, "lower_mark_eV": -5.2, "upper_mark_eV": -2.3}, "N 2p": {"electrons_per_atom": 4.2, "centre_eV": -3.56, "lower_mark_eV": -5.0, "upper_mark_eV": -2.1}}, "states_at_the_fermi_level_per_eV_per_atom": null, "mean_states_per_eV_per_atom_in_ranges_from_the_fermi_level": {"−1.5 to 0 eV": 0.088, "−0.3 to 0 eV": 0.32, "0 to 0.3 eV": 0.16, "0 to 1.5 eV": 0.85}, "shares_at_the_fermi_level_percent": {"Ce 4f": 88, "Zr 4d": 7, "N 2p": 4, "Ce 5d": 2}, "states_at_the_fermi_level_per_eV_per_atom_of_its_element": null}, "structure": {"cell": {"a": 3.292, "b": 10.786, "c": 11.015}, "sites": [["Li", "4c", 0, 0.1596, 0.25], ["Ce", "4c", 0, 0.8934, 0.25], ["Zr", "8f", 0, 0.3669, 0.5561], ["N", "4a", 0, 0, 0], ["N", "4c", 0, 0.5577, 0.25], ["N", "8f", 0, 0.2654, 0.1123]], "relaxed_in": "r²SCAN", "starting_structure": "a calculated one from the Alexandria database"}, "ground_state": {"method": "r²SCAN", "program": "our DFT code", "energy_above_hull_meV_per_atom": 0, "magnetic_order": "antiferromagnetic"}, "notes_on_the_results": {"notes": ["No value is given for the states at the Fermi level, since the states vary too steeply with energy there for an average to describe them.", "Within 1.5 eV of the Fermi level the density of states, per eV and atom and averaged over about 0.1 eV, is highest (2.47) at +1.45 eV. Unaveraged, it is under 0.002, as in a gap or a very light band, from about −1.32 to −1.12 eV."]}, "run_times": {"this_property": ["Our DFT code, r²SCAN single point with density of states (32 atoms, 320 k-points, 1,296-point k-mesh for the density of states, spin-polarised): 8.1 min on 16 vCPUs (Intel Xeon)."]}}